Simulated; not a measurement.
{"formula": "Ca2ScGaTe5", "space_group": "Cmc2_1", "property": "surface energy and band edges", "of": {"face": "(1 0 0)", "termination": "Ca0.5Sc0.5Te1.5 (out of Ca2ScGaTe5), with Ca1.5Sc0.5GaTe3.5 (out of Ca2ScGaTe5) at 2.09 Å and Ca2ScGaTe5 at 4.19 Å beneath it as cut"}, "method": {"name": "r²SCAN+rVV10 on a slab", "program": "dft"}, "notes": ["The cut isn't flat, but goes round some atoms.", "The slab is bare and stoichiometric. A learned potential (PET-OMat) chose its cut and starting positions, from which r²SCAN+rVV10 relaxed it, with its middle held.", "The values leave out spin–orbit coupling.", "The remaining notes are on the crystal's structure and ground state.", "Without spin–orbit coupling, a narrow gap in r²SCAN+rVV10 of a compound of Sb, Te, Hg or Tl can be too wide as well as too narrow.", "With spin–orbit coupling a gap in r²SCAN+rVV10 is usually too narrow, so it needn't be nearer the real one than the gap without."], "caution": "Some of these results are doubtful; see the notes after them.", "structure": {"cell": {"a": 4.19, "b": 19.127, "c": 13.39}, "sites": [["Ca", "4a", 0, 0.119, 0], ["Ca", "4a", 0, 0.1279, 0.3561], ["Sc", "4a", 0, 0.2056, 0.6529], ["Ga", "4a", 0, 0.4397, 0.2441], ["Te", "4a", 0, 0.0466, 0.6273], ["Te", "4a", 0, 0.2903, 0.004], ["Te", "4a", 0, 0.3091, 0.3107], ["Te", "4a", 0, 0.3553, 0.6746], ["Te", "4a", 0, 0.4971, 0.9115]], "relaxed_in": "r²SCAN+rVV10", "starting_structure": "a calculated one from the Alexandria database", "slab": {"atoms": 144, "thickness_A": 16.8, "surface_cell": {"a": 13.39, "b": 19.13, "gamma": 90.0}}}, "values": {"surface_energy_J_per_m2": null, "ionisation_energy_eV": null, "electron_affinity_eV": null}, "ground_state": {"method": "r²SCAN+rVV10", "program": "dft", "energy_above_hull_meV_per_atom": 53, "magnetic_order": "none"}, "notes_on_the_results": {"notes": ["More than 3.5 Å below the face, neighbouring atoms move 0.9 Å against each other as the slab relaxes, so it may no longer be a piece of this crystal. So its figures are unreliable, and none is given as a value.", "The cut breaks 9.4 Ca–Te (3.18 to 3.56 Å), 3.1 Sc–Te (2.89 to 2.99 Å) and 1.6 Ga–Te (2.63 Å) bonds per nm², besides 0.8 Ca–Te (3.95 Å) contacts, for the two new faces together."], "on_the_method": {"known_error": "None applies, since it gives no value."}}, "run_times": {"this_property": ["The learned potential PET-OMat, first guess at the structure, which DFT may not use (18 atoms): 12 s on 4 vCPUs (AMD EPYC).", "The learned potential PET-OMat, screening and relaxations of candidate slabs, 4 runs (at most 128 atoms): from 38 s (1 face) to 6.0 min (15 faces) on 16 vCPUs (AMD EPYC), summing to 11 min.", "r²SCAN+rVV10 relaxation in a fixed cell, 9 runs (cell with vacuum): from 36 s (36 atoms, 12 k-points, 7 steps) to 8.2 min (90 atoms, 4 k-points, 6 steps) on 16 vCPUs, summing to 25 min.", "r²SCAN+rVV10 single point, 25 runs: from 10 s (18 atoms, 63 k-points) to 4.0 min (36 atoms, 78 k-points, cell with vacuum) on 16 vCPUs, summing to 38 min.", "r²SCAN+rVV10 single point with band energies, 5 runs: from 8 s (18 atoms, 60 k-points, bands at 1 k-point) to 26 min (144 atoms, 6 k-points, bands at 9 k-points, cell with vacuum) on 16 vCPUs, summing to 44 min.", "r²SCAN+rVV10 single point with band energies (18 atoms, 40 k-points, bands at 1 k-point): 79 s on 4 vCPUs (Intel Xeon).", "HSE06 single point (18 atoms, 40 k-points): 83 s on 32 vCPUs (Intel Xeon).", "HSE06 single point, 2 runs (36 atoms, 8 k-points, cell with vacuum): 1.9 to 5.2 min each on 16 vCPUs (Intel Xeon).", "Together these used 34 vCPU-hours.", "These runs were for 8 cuts of its faces together."]}}